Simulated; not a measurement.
{"formula": "Na3AlSb2", "space_group": "Ibam", "property": "Bader charges", "method": {"name": "r²SCAN+rVV10, with Bader's analysis of the density", "program": "our DFT code", "known_error": "In our tests on over 100 crystals, our DFT code's and VASP's mean charges of an element differed by 0.01 e in the median, and by about 0.3 e at most, in perchlorates, where our DFT code's match a calculation with all the electrons."}, "notes": ["Sites are numbered by element in the order of the structure's list, and are given only where an element's atoms differ by 0.05 e or more.", "A Bader charge is not an oxidation state: in a salt it's usually smaller, and in an alloy it also counts how the atoms share the space.", "Our own script averages the atoms' charges, and gives any maximum of the density on a bond between two like atoms of a non-metal or metalloid to those atoms.", "The values leave out spin–orbit coupling.", "The remaining notes are on the crystal's structure and ground state.", "Without spin–orbit coupling, a narrow gap in r²SCAN+rVV10 of a compound of Sb, Te, Hg or Tl can be too wide as well as too narrow.", "With spin–orbit coupling a gap in r²SCAN+rVV10 is usually too narrow, so it needn't be nearer the real one than the gap without."], "values": {"mean_charges_e": {"Na": 0.81, "Al": 1.6, "Sb": -2.02}, "charges_of_unlike_sites_e": {"Na1": 0.78, "Na2": 0.83}, "mean_basin_volumes_Å3": {"Na": 11.0, "Al": 11.4, "Sb": 60.4}}, "structure": {"cell": {"a": 6.63, "b": 14.864, "c": 6.708}, "sites": [["Na", "4a", 0, 0, 0.25], ["Na", "8j", 0.2433, 0.1772, 0], ["Al", "4b", 0.5, 0, 0.25], ["Sb", "8j", 0.2074, 0.3878, 0]], "relaxed_in": "r²SCAN+rVV10", "starting_structure": "a calculated one from the Alexandria database"}, "ground_state": {"method": "r²SCAN+rVV10", "program": "our DFT code", "energy_above_hull_meV_per_atom": 0, "magnetic_order": "none"}, "run_times": {"this_property": ["Our DFT code, r²SCAN+rVV10 single point with Bader charges (12 atoms, 128 k-points): 60 s on 4 vCPUs (Intel Xeon)."]}}